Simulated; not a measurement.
{"formula": "Cr2TeO6", "space_group": "P4_2/mnm", "property": "Raman spectrum", "method": {"name": "harmonic modes at Γ, from force constants by displacements in r²SCAN+U, and Raman tensors by perturbation theory in PBEsol, with Placzek's formula for a powder's areas at 532 nm and 300 K, off resonance", "program": "The DFT code, with our own scripts for the modes, their symmetries and their areas", "known_error": "In our tests on 11 magnets with a gap, ten of them with a U, half of 62 measured Raman lines were met within 1.2%, and nine in ten within 3.8%."}, "notes": ["Strongest means of largest area. Widths aren't calculated, and a narrow line may stand taller.", "At third order the DFT code takes a magnet only in a GGA without a U, whose gap is usually far too narrow, and the response may then be several times too large. So the lines' areas, the permittivity and any longitudinal frequency are unsettled, and nothing that rests on them counts as a value.", "Only a few kinds of bond are examined in naming a mode's motion, so it may also stretch others.", "Scattering by magnons is left out.", "The values leave out spin–orbit coupling.", "The remaining notes are on the crystal's structure and ground state.", "In our tests on oxides, the gap in r²SCAN with a U missed measured ones by 0.5 eV on average, and was about as often too wide as too narrow.", "r²SCAN+U can choose the wrong magnetic order, or give one to a crystal that really has none."], "caution": "Some of these results are doubtful; see the notes after them.", "values": {"lines_allowed_by_symmetry": 16, "strongest_line_cm-1": null, "strongest_line_percent_of_area": null, "strongest_line_efficiency_1e-9_per_cm_per_sr": null, "total_efficiency_1e-9_per_cm_per_sr": null, "lines": [{"frequency_cm-1": 126, "symmetry": "B1g", "area_percent_of_strongest": null, "kinetic_energy_and_motion": "O 100%"}, {"frequency_cm-1": 209, "symmetry": "Eg", "area_percent_of_strongest": null, "kinetic_energy_and_motion": "Cr 81%, O 19%"}, {"frequency_cm-1": 288, "symmetry": "Eg", "area_percent_of_strongest": null, "kinetic_energy_and_motion": "O 64%, Cr 36%"}, {"frequency_cm-1": 326, "symmetry": "Eg", "area_percent_of_strongest": null, "kinetic_energy_and_motion": "Cr 67%, O 33%"}, {"frequency_cm-1": 336, "symmetry": "B2g", "area_percent_of_strongest": null, "kinetic_energy_and_motion": "Cr 76%, O 24%"}, {"frequency_cm-1": 378, "symmetry": "A1g", "area_percent_of_strongest": null, "kinetic_energy_and_motion": "Cr 100%"}, {"frequency_cm-1": 390, "symmetry": "B1g", "area_percent_of_strongest": null, "kinetic_energy_and_motion": "O 100%"}, {"frequency_cm-1": 504, "symmetry": "Eg", "area_percent_of_strongest": null, "kinetic_energy_and_motion": "O 88%; stretches Cr–O"}, {"frequency_cm-1": 538, "symmetry": "Eg", "area_percent_of_strongest": null, "kinetic_energy_and_motion": "O 98%; stretches Cr–O"}, {"frequency_cm-1": 578, "symmetry": "A1g", "area_percent_of_strongest": null, "kinetic_energy_and_motion": "O 100%; stretches Cr–O"}, {"frequency_cm-1": 610, "symmetry": "Eg", "area_percent_of_strongest": null, "kinetic_energy_and_motion": "O 98%; stretches Te–O and Cr–O"}, {"frequency_cm-1": 661, "symmetry": "B2g", "area_percent_of_strongest": null, "kinetic_energy_and_motion": "O 90%; stretches Te–O and Cr–O"}, {"frequency_cm-1": 679, "symmetry": "A1g", "area_percent_of_strongest": null, "kinetic_energy_and_motion": "O 100%; stretches Cr–O and Te–O"}, {"frequency_cm-1": 681, "symmetry": "B2g", "area_percent_of_strongest": null, "kinetic_energy_and_motion": "O 86%; stretches Cr–O"}, {"frequency_cm-1": 754, "symmetry": "A1g", "area_percent_of_strongest": null, "kinetic_energy_and_motion": "O 100%; stretches Cr–O and Te–O"}, {"frequency_cm-1": 786, "symmetry": "B2g", "area_percent_of_strongest": null, "kinetic_energy_and_motion": "O 100%; stretches Cr–O and Te–O"}], "optical_modes_by_where_symmetry_allows_them": {"Raman": "4A1g + 2B1g + 4B2g + 6Eg", "infrared": "4A2u + 8Eu", "neither Raman nor infrared": "A1u + 2A2g + 5B1u + B2u"}, "mean_electronic_permittivity_in_PBEsol": null}, "structure": {"cell": {"a": 4.561, "c": 9.029}, "sites": [["Cr", "4e", 0, 0, 0.335], ["Te", "2a", 0, 0, 0], ["O", "4f", 0.3002, 0.3002, 0], ["O", "8j", 0.3075, 0.3075, 0.3367]], "relaxed_in": "r²SCAN+U (U = 1 eV on Cr)", "starting_structure": "a measured one from the Crystallography Open Database"}, "ground_state": {"method": "r²SCAN+U", "program": "dft", "energy_above_hull_meV_per_atom": 0, "magnetic_order": "antiferromagnetic"}, "notes_on_the_results": {"notes": ["By the unsettled areas, the line of largest area, at 754 cm⁻¹ and of symmetry A1g, has an efficiency of 18039 × 10⁻⁹ per cm and steradian, and 67% of the area of all the lines. Together, they have 27026 × 10⁻⁹ per cm and steradian.", "In the vibration at 754 cm⁻¹, with the largest move of an atom taken as 0.1 Å, the first-order changes of length include +0.08 to +0.09 Å for Te–O (1.93 to 1.94 Å long) and −0.09 to +0.04 Å for Cr–O (1.97 to 1.99 Å long).", "For the three strongest lines by the unsettled areas, the sites with at least 15% of the kinetic energy are: O2 (77%) and O1 (23%) in the A1g line at 754 cm⁻¹; O2 (97%) in the A1g line at 578 cm⁻¹; O1 (74%) and O2 (26%) in the A1g line at 679 cm⁻¹. An element's sites are numbered in the structure's order.", "With a least direct gap of only 0.67 eV in PBEsol, the Raman strengths are rough, and in our test a gap of 1.2 eV gave ZnO the wrong strongest line. They grow fast as a gap narrows, so any error in the gap shows in them, and a laser of 2.33 eV that is near the real gap, or above it, gives other strengths, by resonance.", "A separate calculation of its harmonic spectrum, by frozen waves, found no imaginary mode at its own wavevectors."]}, "run_times": {"this_property": ["r²SCAN+U finite-difference Γ-point phonons with their ground state (18 atoms, 72 k-points, spin-polarised): 3.1 min on 16 vCPUs (Intel Xeon).", "PBEsol single point, 2 runs (18 atoms, spin-polarised): 15 s (75 k-points) and 18 s (192 k-points) on 4 vCPUs.", "PBEsol DFPT Raman tensors and χ⁽²⁾ with their ground state (18 atoms, 75 k-points, 256-point k-mesh for the field's response in a reduced basis, spin-polarised): 18 min on 16 vCPUs (AMD EPYC).", "PBEsol single point with band energies (18 atoms, 192 k-points, bands at 73 k-points, spin-polarised): 15 s on 16 vCPUs (AMD EPYC).", "PBEsol single point with band energies (18 atoms, 192 k-points, bands at 3 k-points, spin-polarised): 18 s on 4 vCPUs (AMD EPYC).", "Together these used 5.8 vCPU-hours."]}}